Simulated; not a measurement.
{"formula": "Zr3Si", "space_group": "P4_2/n", "property": "pair of antisites", "of": {"defect": "Si and Zr on each other's sites", "charge": 0}, "method": {"name": "r²SCAN supercell, relaxed in a fixed cell", "program": "dft", "known_error": "It wasn't checked against measurement; in our tests larger cells changed it by up to 0.52 eV, and may change it by more where the two atoms aren't neighbours or leave their sites."}, "notes": ["Two nearby atoms of unlike elements, from among Si and Zr, were exchanged in a supercell of 64 atoms that repeats every 10.9 Å, and all atoms were relaxed in the fixed cell.", "An element's sites are numbered in the order in which the structure lists them."], "values": {"energy_to_exchange_two_nearby_atoms_eV": 2.98}, "structure": {"origin_choice": 2, "cell": {"a": 11.025, "c": 5.444}, "sites": [["Zr", "8g", 0.0338, 0.5707, 0.2403], ["Zr", "8g", 0.1121, 0.2223, 0.0275], ["Zr", "8g", 0.1417, 0.6678, 0.7178], ["Si", "8g", 0.0448, 0.2077, 0.5374]], "relaxed_in": "r²SCAN", "starting_structure": "a calculated one from the Materials Project"}, "ground_state": {"method": "r²SCAN", "program": "dft", "energy_above_hull_meV_per_atom": 24, "magnetic_order": "none"}, "notes_on_the_results": {"notes": ["The cheapest pair is Si–Zr3 (2.84 Å), whose exchange takes 2.98 eV.", "The mean distance to the atoms that were nearest to each site goes from 2.82 to 3.06 Å with Zr on Si's site (8 Zr and 1 Si, which end at 2.73 to 3.61 Å) and from 2.92 to 2.75 Å with Si on Zr3's site (3 Zr and 1 Si, which end at 2.40 to 3.04 Å). Those atoms are each site's nearest before the swap, and needn't be so afterwards. The distances that shorten by 0.4 Å or more, to under 3.6 Å, are 2 Si–Zr from 3.49 to 2.80 Å, 1 Zr–Zr from 4.32 to 3.55 Å and 1 Si–Zr from 3.45 to 2.94 Å. In all, 1 Si and 1 Zr move by 0.9 Å.", "One Zr lies 7.0 Å away, about as far as the supercell reaches, yet its bond to one Zr, which is 5.8 Å from the defect, goes from 3.26 to 3.37 Å. So the distortion may be that of the defect and its copies together, and a lone one's may differ. A learned potential (PET-OMat) gave DFT its first guesses, and found no other low minimum by pushing the atoms around this pair, leaving aside any in which it goes back. Also relaxed: Si–Zr3 (2.79 Å), 0.01 eV higher; Si–Zr1 (2.75 Å), 0.52 eV higher; Si–Zr1 (2.90 Å), 0.58 eV higher; Si–Zr1 (2.86 Å), 0.65 eV higher; Si–Zr2 (2.77 Å), 1.02 eV higher. Part of that comparison is only on the relaxation's coarser k-points. Further pairs were relaxed only with that potential, which puts Si–Zr2 (2.88 Å), Si–Zr2 (2.81 Å) and Si–Zr2 (2.80 Å) higher, though it can misrank them."]}, "run_times": {"this_property": ["The learned potential PET-OMat, relaxations of a supercell with an antisite pair (64 atoms, 9 defect positions): 50 s on 16 vCPUs (AMD EPYC).", "r²SCAN relaxation in a fixed cell, 6 runs (64 atoms, 3×3×3 k-mesh): from 2.8 min to 3.9 min (both of those: 6 steps) on 16 vCPUs (AMD EPYC), summing to 19 min.", "r²SCAN single point, 14 runs: from 17 s (32 atoms, 54 k-points) to 8.6 min (64 atoms, 3×3×3 k-mesh, spin-polarised) on 16 vCPUs (AMD EPYC), summing to 80 min.", "r²SCAN single point, 2 runs (64 atoms, 108 k-points): 3.5 to 3.7 min each on 16 vCPUs (AMD EPYC).", "r²SCAN relaxation in a fixed cell (64 atoms, 3×3×3 k-mesh, 5 steps): 1.9 min on 16 vCPUs (AMD EPYC).", "Together these used 29 vCPU-hours.", "Its runs, timed or not, include those on the perfect crystal."]}}